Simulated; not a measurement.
{"formula": "C15H16F3NO4", "space_group": "P-1", "property": "electric field gradients and quadrupole couplings", "method": {"name": "r²SCAN+rVV10", "program": "dft", "known_error": "In our tests on 74 crystals, 83 quadrupole couplings of various elements lay typically 10% from the measured ones, and within 25% four times in five, though small ones can be far off."}, "notes": ["The gradients are for atoms at rest. Vzz is the tensor's principal value of largest size. A coupling is the size of eQVzz/h, for the isotope's tabulated quadrupole moment Q (Stone, IAEA, INDC(NDS)-0833, 2021). A site's number counts its element's sites in the structure's order.", "Our tests had no ²H, and no ¹⁴N in a molecule. Where water or a CH₃, NH₃ or NH₄ group turns, a measured coupling is an average, and can be far smaller.", "The remaining notes are on the crystal's structure and ground state.", "In a crystal of molecules, the gap in r²SCAN+rVV10 was typically 35 to 45% narrower than by G₀W₀ in our tests."], "caution": "Some of these results are doubtful; see the notes after them.", "structure": {"cell": {"a": 7.454, "b": 10.017, "c": 10.353, "alpha": 94.14, "beta": 109.81, "gamma": 98.08}, "sites": [["C", "2i", 0.0664, 0.1724, 0.0616], ["C", "2i", 0.1181, 0.3248, 0.0756], ["C", "2i", 0.1081, 0.8711, 0.4448], ["C", "2i", 0.136, 0.9696, 0.3625], ["C", "2i", 0.2068, 0.8965, 0.5866], ["C", "2i", 0.2329, 0.4845, 0.498], ["C", "2i", 0.2483, 0.4901, 0.7323], ["C", "2i", 0.253, 0.5067, 0.257], ["C", "2i", 0.2629, 0.091, 0.4196], ["C", "2i", 0.3028, 0.5588, 0.4021], ["C", "2i", 0.3361, 0.0175, 0.6457], ["C", "2i", 0.3035, 0.5989, 0.8538], ["C", "2i", 0.368, 0.1155, 0.5614], ["C", "2i", 0.4304, 0.0454, 0.7996], ["C", "2i", 0.4251, 0.6823, 0.4532], ["H", "2i", -0.0044, 0.3705, 0.0175], ["H", "2i", -0.0123, 0.8683, 0.0476], ["H", "2i", 0.0065, 0.777, 0.4021], ["H", "2i", 0.0474, 0.8583, 0.8969], ["H", "2i", 0.054, 0.9539, 0.2524], ["H", "2i", 0.0922, 0.4548, 0.688], ["H", "2i", 0.1925, 0.1273, 0.1139], ["H", "2i", 0.1804, 0.8215, 0.6512], ["H", "2i", 0.2383, 0.3567, 0.0408], ["H", "2i", 0.2213, 0.6808, 0.8255], ["H", "2i", 0.273, 0.1695, 0.3547], ["H", "2i", 0.3197, 0.4026, 0.7599], ["H", "2i", 0.2739, 0.5575, 0.9405], ["H", "2i", 0.4451, 0.7336, 0.2765], ["H", "2i", 0.4663, 0.7168, 0.5622], ["H", "2i", 0.4576, 0.6416, 0.8889], ["O", "2i", 0.1176, 0.3785, 0.4676], ["O", "2i", 0.1748, 0.3751, 0.2213], ["O", "2i", 0.2845, 0.5781, 0.1722], ["O", "2i", 0.3119, 0.5495, 0.6288], ["N", "2i", 0.501, 0.236, 0.6193], ["F", "2i", 0.3905, 0.9392, 0.863], ["F", "2i", 0.3708, 0.1524, 0.8525], ["F", "2i", 0.3742, 0.9211, 0.1573]], "relaxed_in": "r²SCAN+rVV10", "starting_structure": "a measured one from the Crystallography Open Database"}, "values": {"sites": {"C1": {"Vzz_1e21_V_per_m2": 0.57, "asymmetry": 0.22}, "C2": {"Vzz_1e21_V_per_m2": 4.91, "asymmetry": 0.12}, "C3": {"Vzz_1e21_V_per_m2": 2.9, "asymmetry": 0.08}, "C4": {"Vzz_1e21_V_per_m2": 3.24, "asymmetry": 0.16}, "C5": {"Vzz_1e21_V_per_m2": 3.25, "asymmetry": 0.28}, "C6": {"Vzz_1e21_V_per_m2": -3.18, "asymmetry": 0.83}, "C7": {"Vzz_1e21_V_per_m2": 4.82, "asymmetry": 0.11}, "C8": {"Vzz_1e21_V_per_m2": -3.09, "asymmetry": 0.92}, "C9": {"Vzz_1e21_V_per_m2": 2.32, "asymmetry": 0.34}, "C10": {"Vzz_1e21_V_per_m2": -0.68, "asymmetry": 0.99}, "C11": {"Vzz_1e21_V_per_m2": -1.43, "asymmetry": 0.02}, "C12": {"Vzz_1e21_V_per_m2": 0.73, "asymmetry": 0.41}, "C13": {"Vzz_1e21_V_per_m2": -2.74, "asymmetry": 0.12}, "C14": {"Vzz_1e21_V_per_m2": -4.13, "asymmetry": 0.01}, "C15": {"Vzz_1e21_V_per_m2": 3.71, "asymmetry": 0.88}, "H1": {"Vzz_1e21_V_per_m2": 2.62, "asymmetry": 0.08, "isotope": "2H", "quadrupole_coupling_size_MHz": 0.181, "highest_NQR_line_MHz": 0.139}, "H2": {"Vzz_1e21_V_per_m2": 2.89, "asymmetry": 0.03, "isotope": "2H", "quadrupole_coupling_size_MHz": 0.2, "highest_NQR_line_MHz": 0.151}, "H3": {"Vzz_1e21_V_per_m2": 2.88, "asymmetry": 0.05, "isotope": "2H", "quadrupole_coupling_size_MHz": 0.199, "highest_NQR_line_MHz": 0.152}, "H4": {"Vzz_1e21_V_per_m2": 2.8, "asymmetry": 0.03, "isotope": "2H", "quadrupole_coupling_size_MHz": 0.193, "highest_NQR_line_MHz": 0.147}, "H5": {"Vzz_1e21_V_per_m2": 2.93, "asymmetry": 0.05, "isotope": "2H", "quadrupole_coupling_size_MHz": 0.202, "highest_NQR_line_MHz": 0.154}, "H6": {"Vzz_1e21_V_per_m2": 2.72, "asymmetry": 0.07, "isotope": "2H", "quadrupole_coupling_size_MHz": 0.188, "highest_NQR_line_MHz": 0.145}, "H7": {"Vzz_1e21_V_per_m2": 2.8, "asymmetry": 0.03, "isotope": "2H", "quadrupole_coupling_size_MHz": 0.194, "highest_NQR_line_MHz": 0.146}, "H8": {"Vzz_1e21_V_per_m2": 2.86, "asymmetry": 0.05, "isotope": "2H", "quadrupole_coupling_size_MHz": 0.198, "highest_NQR_line_MHz": 0.151}, "H9": {"Vzz_1e21_V_per_m2": 2.72, "asymmetry": 0.07, "isotope": "2H", "quadrupole_coupling_size_MHz": 0.188, "highest_NQR_line_MHz": 0.144}, "H10": {"Vzz_1e21_V_per_m2": 2.83, "asymmetry": 0.02, "isotope": "2H", "quadrupole_coupling_size_MHz": 0.196, "highest_NQR_line_MHz": 0.148}, "H11": {"Vzz_1e21_V_per_m2": 2.87, "asymmetry": 0.1, "isotope": "2H", "quadrupole_coupling_size_MHz": 0.198, "highest_NQR_line_MHz": 0.154}, "H12": {"Vzz_1e21_V_per_m2": 2.7, "asymmetry": 0.08, "isotope": "2H", "quadrupole_coupling_size_MHz": 0.186, "highest_NQR_line_MHz": 0.144}, "H13": {"Vzz_1e21_V_per_m2": 2.75, "asymmetry": 0.02, "isotope": "2H", "quadrupole_coupling_size_MHz": 0.19, "highest_NQR_line_MHz": 0.144}, "H14": {"Vzz_1e21_V_per_m2": 3.06, "asymmetry": 0.16, "isotope": "2H", "quadrupole_coupling_size_MHz": 0.211, "highest_NQR_line_MHz": 0.167}, "H15": {"Vzz_1e21_V_per_m2": 2.81, "asymmetry": 0.06, "isotope": "2H", "quadrupole_coupling_size_MHz": 0.194, "highest_NQR_line_MHz": 0.149}, "H16": {"Vzz_1e21_V_per_m2": 2.86, "asymmetry": 0.03, "isotope": "2H", "quadrupole_coupling_size_MHz": 0.197, "highest_NQR_line_MHz": 0.149}, "O1": {"Vzz_1e21_V_per_m2": -14.9, "asymmetry": 0.08, "isotope": "17O", "quadrupole_coupling_size_MHz": 9.22, "highest_NQR_line_MHz": 2.76}, "O2": {"Vzz_1e21_V_per_m2": 15.5, "asymmetry": 0.37, "isotope": "17O", "quadrupole_coupling_size_MHz": 9.61, "highest_NQR_line_MHz": 2.81}, "O3": {"Vzz_1e21_V_per_m2": -13.9, "asymmetry": 0.28, "isotope": "17O", "quadrupole_coupling_size_MHz": 8.58, "highest_NQR_line_MHz": 2.54}, "O4": {"Vzz_1e21_V_per_m2": 16.0, "asymmetry": 0.45, "isotope": "17O", "quadrupole_coupling_size_MHz": 9.88, "highest_NQR_line_MHz": 2.86}, "N": {"Vzz_1e21_V_per_m2": -5.76, "asymmetry": 0.6, "Vzz_axis": "at 87° to the line to its nearest atom, an H", "isotope": "14N", "quadrupole_coupling_size_MHz": 2.85, "highest_NQR_line_MHz": 2.56}, "F1": {"Vzz_1e21_V_per_m2": 27.4, "asymmetry": 0.07}, "F2": {"Vzz_1e21_V_per_m2": 27.1, "asymmetry": 0.07}, "F3": {"Vzz_1e21_V_per_m2": 27.1, "asymmetry": 0.07}}}, "ground_state": {"method": "r²SCAN+rVV10", "program": "dft", "energy_above_hull_meV_per_atom": 239, "magnetic_order": "none"}, "notes_on_the_results": {"notes": ["By Löwdin's projections, N's p orbital along the axis of Vzz holds 1.53 electrons, and the two across it 1.25 each on average. These counts move charge from anions to cations, so they compare only between sites with like neighbours, and to about 0.03 electron. In our tests such counts followed large changes of a gradient, but not always those of about 10%.", "Where the asymmetry is near 1, Vzz's sign and axis say little.", "The remaining notes are on the crystal's structure and ground state.", "Its volume ends 7% smaller than in the measured structure from which it began. The calculation leaves out thermal and zero-point expansion."]}, "run_times": {"this_property": ["r²SCAN+rVV10 single point with electric field gradients (78 atoms, 60 k-points): 59 s on 16 vCPUs (Intel Xeon).", "r²SCAN+rVV10 single point (78 atoms, 60 k-points): 94 s on 16 vCPUs (Intel Xeon).", "Together these used 41 vCPU-minutes."]}}